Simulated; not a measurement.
{"formula": "Rh5PtGa6", "space_group": "Immm", "property": "plasma frequency and Fermi velocity", "method": {"name": "r²SCAN", "program": "The DFT code and BoltzTraP2 26.3.1", "known_error": "In our tests on 28 metals, its plasma frequencies missed the measured ones by 13% in the median and were mostly too high, most of all in the magnets Fe and FeSn, at 1.7 and 2.6 times the measured."}, "notes": ["BoltzTraP2 interpolated the bands from 1455 irreducible k-points. The sums over the Fermi surface are at 300 K, without spin–orbit coupling. The plasma frequency is Drude's, unscreened. All electrons are taken to have one mean free path λ, which isn't calculated. Correlations that make electrons heavier are left out."], "structure": {"cell": {"a": 4.128, "b": 6.466, "c": 12.37}, "sites": [["Rh", "2a", 0, 0, 0], ["Rh", "4i", 0, 0, 0.3372], ["Rh", "4j", 0.5, 0, 0.1683], ["Pt", "2d", 0.5, 0, 0.5], ["Ga", "4h", 0, 0.2586, 0.5], ["Ga", "8l", 0, 0.2456, 0.1688]], "relaxed_in": "r²SCAN", "starting_structure": "a calculated one from the Alexandria database"}, "values": {"plasma_frequency_eV": 5.71, "rms_fermi_velocity_1e5_m_per_s": 7.82, "resistivity_times_mean_free_path_1e-16_ohm_m2": 12.4, "lowest_plasma_frequency_eV": 4.6, "highest_plasma_frequency_eV": 7.37, "resistivity_times_mean_free_path_along_best_axis_1e-16_ohm_m2": 7.31, "resistivity_times_mean_free_path_along_worst_axis_1e-16_ohm_m2": 19.5}, "ground_state": {"method": "r²SCAN", "program": "dft", "energy_above_hull_meV_per_atom": 39, "magnetic_order": "none"}, "notes_on_the_results": {"notes": ["The plasma frequency is 7.37 eV along b, 4.74 along a and 4.60 along c, with a root mean square of 5.71. On their own k-mesh, these sums have 0.28 states per eV and atom at the Fermi level.", "The resistivity times λ is 7.31 × 10⁻¹⁶ Ω m² along b, 18.7 along a and 19.5 along c, with a harmonic mean of 12.4."]}, "run_times": {"this_property": ["r²SCAN single point with band energies, 8 runs (12 atoms, 300 k-points): from 9 s (bands at 93 k-points) to 23 s (bands at 728 k-points) on 16 vCPUs (AMD EPYC), summing to 2.3 min.", "BoltzTraP2, band interpolation and Boltzmann transport, 4 runs (12 atoms, 5 bands): from 8 s (93 irreducible k-points) to 22 s (1,455 irreducible k-points) on 4 vCPUs (AMD EPYC), summing to 49 s.", "Together these used 40 vCPU-minutes."]}}